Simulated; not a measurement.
{"material": "amorphous Ti₀.₆Sc₀.₄O₁.₈ on 4H-SiC", "family": "amorphous insulators on GaN and silicon carbide", "design": {"channel": "4H-SiC", "host": "Ti", "guest": "Sc", "share": 0.4, "nitrogen": 0}, "what": "one periodic stack of amorphous Ti₀.₆Sc₀.₄O₁.₈ and 4H-SiC(0001), with two interfaces", "formula": "Sc14Ti21C120H24O75Si120", "method": "Quenched from the melt with the learned potential PET-MAD, and partly relaxed in r²SCAN with the channel's inner planes held. The barriers use this stack's line-up, HSE06 edges for the channel, and dielectric-dependent PBE0 edges for the vibrating glass. The channel is two mirrored halves, whose backs are capped with hydrogen and face each other across a gap.", "check_against_measurements": {"summary": "Barriers for holes were compared with 18 photoemission values from three groups, mostly of simple oxides on GaN. A change of insulator within one group's values was 0.63 eV off, against 1.03 eV for predicting no change, but among the metal oxides alone it was hardly better than predicting no change. Barriers for electrons failed the same check (1.6 eV off, no better than no change), and oxynitrides, the interface's own dipole and the other properties are unchecked.", "properties": {"barrier for holes": {"bar": "missed, with an error in a change of 0.63 eV, where 0.5 was allowed and predicting no change gives 1.03", "least_change_taken_as_resolved": "0.65 eV"}}, "failed": {"barrier for electrons": "an error in a change of 1.63 eV, against a bar of 0.50 and 1.60 for predicting no change"}}, "known_limit": "Against 12 measured cases on GaN and SiC, ten of this method's conduction edges were within about 0.8 eV, as often high as low. MgO's was about 3 eV too low, and that of an oxide of Al and Ti 1.5 eV too high. So a change in the barrier for electrons between insulators was no better than predicting none.", "caveats": ["By our own rule, a cell is partly crystallised if its cations' strongest Bragg peak is over half a perfect crystal's. Glassy ones have 0.15 to 0.4 of it, and some lie between.", "The hybrid's gaps of these glasses can miss those of real films by about 2 eV either way. Silica's is 9.9 eV against a measured 8.9 (Afanas'ev and Stesmans, 2000), and MgO's barriers on GaN are 2.3 eV for holes and 0.1 for electrons, against a measured 1.2 and 2.8 (Supardan and colleagues, 2019)."], "quench_ps": 13.8, "partly_crystallised": false, "strongest_bragg_peak_of_the_cations": 0.342, "barriers_ev": {"electrons": -0.321, "holes": 2.132}, "r2scan_gap_at_one_k_point_ev": 1.675, "largest_force_left_ev_angstrom": 0.318, "structure_from_learned_potential": {"lattice_angstrom": [[9.228, 5.328, 0.0], [-9.228, 5.328, 0.0], [0.0, 0.0, 43.619]], "sites_fractional": [["Si", 0.0014, 0.5053, 0.6274], ["Si", 0.1673, 0.837, 0.6285], ["Si", 0.9974, 0.0059, 0.6285], ["Si", 0.1664, 0.3374, 0.6282], ["Si", 0.3322, 0.6695, 0.6271], ["Si", 0.3279, 0.1657, 0.6289], ["Si", 0.4986, 0.5, 0.6291], ["Si", 0.6635, 0.8369, 0.6276], ["Si", 0.4977, 0.0021, 0.6291], ["Si", 0.6706, 0.3367, 0.6303], ["Si", 0.8335, 0.6712, 0.6301], ["Si", 0.8315, 0.1686, 0.6288], ["C", 0.1664, 0.6701, 0.6132], ["C", 0.333, 0.0025, 0.6141], ["C", 0.1652, 0.1695, 0.6135], ["C", 0.3341, 0.503, 0.614], ["C", 0.4981, 0.8365, 0.6134], ["C", 0.5, 0.333, 0.6156], ["C", 0.6655, 0.6688, 0.6151], ["C", 0.8308, 0.0025, 0.6137], ["C", 0.6653, 0.1681, 0.6148], ["C", 0.8332, 0.5044, 0.6144], ["C", 0.9996, 0.8378, 0.6151], ["C", 0.9979, 0.3354, 0.6141], ["Si", 0.1665, 0.6673, 0.5703], ["Si", 0.3334, 0.0005, 0.5708], ["Si", 0.1664, 0.1669, 0.5706], ["Si", 0.3337, 0.5004, 0.5707], ["Si", 0.4997, 0.8341, 0.5704], ["Si", 0.5001, 0.333, 0.5714], ["Si", 0.6665, 0.6668, 0.5711], ["Si", 0.833, 0.0007, 0.5705], ["Si", 0.6663, 0.1669, 0.5711], ["Si", 0.833, 0.5008, 0.571], ["Si", 0.9999, 0.834, 0.5712], ["Si", 0.9993, 0.3333, 0.5707], ["C", 0.1667, 0.5, 0.5562], ["C", 0.3333, 0.8333, 0.5562], ["C", 0.1667, 1.0, 0.5562], ["C", 0.3333, 0.3333, 0.5562], ["C", 0.5, 0.6667, 0.5562], ["C", 0.5, 0.1667, 0.5562], ["C", 0.6667, 0.5, 0.5562], ["C", 0.8333, 0.8333, 0.5562], ["C", 0.6667, 1.0, 0.5562], ["C", 0.8333, 0.3333, 0.5562], ["C", 0.0, 0.6667, 0.5562], ["C", 0.0, 0.1667, 0.5562], ["Si", 0.1667, 0.5, 0.5128], ["Si", 0.3333, 0.8333, 0.5128], ["Si", 0.1667, 1.0, 0.5128], ["Si", 0.3333, 0.3333, 0.5128], ["Si", 0.5, 0.6667, 0.5128], ["Si", 0.5, 0.1667, 0.5128], ["Si", 0.6667, 0.5, 0.5128], ["Si", 0.8333, 0.8333, 0.5128], ["Si", 0.6667, 1.0, 0.5128], ["Si", 0.8333, 0.3333, 0.5128], ["Si", 0.0, 0.6667, 0.5128], ["Si", 0.0, 0.1667, 0.5128], ["C", 0.1667, 0.6667, 0.4984], ["C", 0.3333, 0.0, 0.4984], ["C", 0.1667, 0.1667, 0.4984], ["C", 0.3333, 0.5, 0.4984], ["C", 0.5, 0.8333, 0.4984], ["C", 0.5, 0.3333, 0.4984], ["C", 0.6667, 0.6667, 0.4984], ["C", 0.8333, 0.0, 0.4984], ["C", 0.6667, 0.1667, 0.4984], ["C", 0.8333, 0.5, 0.4984], ["C", 0.0, 0.8333, 0.4984], ["C", 0.0, 0.3333, 0.4984], ["Si", 0.1667, 0.6667, 0.4551], ["Si", 0.3333, 0.0, 0.4551], ["Si", 0.1667, 0.1667, 0.4551], ["Si", 0.3333, 0.5, 0.4551], ["Si", 0.5, 0.8333, 0.4551], ["Si", 0.5, 0.3333, 0.4551], ["Si", 0.6667, 0.6667, 0.4551], ["Si", 0.8333, 0.0, 0.4551], ["Si", 0.6667, 0.1667, 0.4551], ["Si", 0.8333, 0.5, 0.4551], ["Si", 0.0, 0.8333, 0.4551], ["Si", 0.0, 0.3333, 0.4551], ["C", 1.0, 0.5, 0.4408], ["C", 0.1667, 0.8333, 0.4408], ["C", 0.0, 0.0, 0.4408], ["C", 0.1667, 0.3333, 0.4408], ["C", 0.3333, 0.6667, 0.4408], ["C", 0.3333, 0.1667, 0.4408], ["C", 0.5, 0.5, 0.4408], ["C", 0.6667, 0.8333, 0.4408], ["C", 0.5, 1.0, 0.4408], ["C", 0.6667, 0.3333, 0.4408], ["C", 0.8333, 0.6667, 0.4408], ["C", 0.8333, 0.1667, 0.4408], ["Si", 1.0, 0.5, 0.3974], ["Si", 0.1667, 0.8333, 0.3974], ["Si", 0.0, 0.0, 0.3974], ["Si", 0.1667, 0.3333, 0.3974], ["Si", 0.3333, 0.6667, 0.3974], ["Si", 0.3333, 0.1667, 0.3974], ["Si", 0.5, 0.5, 0.3974], ["Si", 0.6667, 0.8333, 0.3974], ["Si", 0.5, 1.0, 0.3974], ["Si", 0.6667, 0.3333, 0.3974], ["Si", 0.8333, 0.6667, 0.3974], ["Si", 0.8333, 0.1667, 0.3974], ["C", 0.1667, 0.6667, 0.3829], ["C", 0.3333, 0.0, 0.3829], ["C", 0.1667, 0.1667, 0.3829], ["C", 0.3333, 0.5, 0.3829], ["C", 0.5, 0.8333, 0.3829], ["C", 0.5, 0.3333, 0.3829], ["C", 0.6667, 0.6667, 0.3829], ["C", 0.8333, 0.0, 0.3829], ["C", 0.6667, 0.1667, 0.3829], ["C", 0.8333, 0.5, 0.3829], ["C", 0.0, 0.8333, 0.3829], ["C", 0.0, 0.3333, 0.3829], ["H", 0.1667, 0.6667, 0.3584], ["H", 0.3333, 0.0, 0.3584], ["H", 0.1667, 0.1667, 0.3584], ["H", 0.3333, 0.5, 0.3584], ["H", 0.5, 0.8333, 0.3584], ["H", 0.5, 0.3333, 0.3584], ["H", 0.6667, 0.6667, 0.3584], ["H", 0.8333, 0.0, 0.3584], ["H", 0.6667, 0.1667, 0.3584], ["H", 0.8333, 0.5, 0.3584], ["H", 0.0, 0.8333, 0.3584], ["H", 0.0, 0.3333, 0.3584], ["Si", 0.0016, 0.5009, 0.0001], ["Si", 0.1643, 0.8308, 0.0002], ["Si", 0.0012, 0.999, 0.9998], ["Si", 0.1657, 0.3326, 0.9982], ["Si", 0.3345, 0.6679, 0.0007], ["Si", 0.3354, 0.1674, 0.9991], ["Si", 0.5026, 0.5008, 0.9999], ["Si", 0.667, 0.8324, 0.9997], ["Si", 0.503, 0.9995, 0.9988], ["Si", 0.668, 0.3336, 0.9996], ["Si", 0.833, 0.6671, 0.0001], ["Si", 0.8351, 0.1656, 0.9988], ["C", 0.1673, 0.6671, 0.0149], ["C", 0.3346, 0.9991, 0.0131], ["C", 0.1667, 0.1666, 0.0137], ["C", 0.3329, 0.4979, 0.0134], ["C", 0.5029, 0.8345, 0.0147], ["C", 0.5009, 0.3336, 0.0142], ["C", 0.6673, 0.6675, 0.0147], ["C", 0.8344, 0.9992, 0.0136], ["C", 0.6689, 0.1662, 0.0139], ["C", 0.8342, 0.5014, 0.0141], ["C", 0.9993, 0.8334, 0.0147], ["C", 0.0002, 0.332, 0.0138], ["Si", 0.1667, 0.6669, 0.0577], ["Si", 0.3338, 0.9998, 0.057], ["Si", 0.1666, 0.1669, 0.0572], ["Si", 0.3329, 0.4991, 0.0572], ["Si", 0.5008, 0.8339, 0.0576], ["Si", 0.5001, 0.3333, 0.0574], ["Si", 0.6667, 0.6669, 0.0578], ["Si", 0.8334, 1.0, 0.0573], ["Si", 0.6672, 0.1665, 0.0572], ["Si", 0.8334, 0.5003, 0.0574], ["Si", 0.9998, 0.8334, 0.0578], ["Si", 1.0, 0.3328, 0.0572], ["C", 0.1667, 0.5, 0.072], ["C", 0.3333, 0.8333, 0.072], ["C", 0.1667, 1.0, 0.072], ["C", 0.3333, 0.3333, 0.072], ["C", 0.5, 0.6667, 0.072], ["C", 0.5, 0.1667, 0.072], ["C", 0.6667, 0.5, 0.072], ["C", 0.8333, 0.8333, 0.072], ["C", 0.6667, 1.0, 0.072], ["C", 0.8333, 0.3333, 0.072], ["C", 0.0, 0.6667, 0.072], ["C", 0.0, 0.1667, 0.072], ["Si", 0.1667, 0.5, 0.1154], ["Si", 0.3333, 0.8333, 0.1154], ["Si", 0.1667, 1.0, 0.1154], ["Si", 0.3333, 0.3333, 0.1154], ["Si", 0.5, 0.6667, 0.1154], ["Si", 0.5, 0.1667, 0.1154], ["Si", 0.6667, 0.5, 0.1154], ["Si", 0.8333, 0.8333, 0.1154], ["Si", 0.6667, 1.0, 0.1154], ["Si", 0.8333, 0.3333, 0.1154], ["Si", 0.0, 0.6667, 0.1154], ["Si", 0.0, 0.1667, 0.1154], ["C", 0.1667, 0.6667, 0.1299], ["C", 0.3333, 0.0, 0.1299], ["C", 0.1667, 0.1667, 0.1299], ["C", 0.3333, 0.5, 0.1299], ["C", 0.5, 0.8333, 0.1299], ["C", 0.5, 0.3333, 0.1299], ["C", 0.6667, 0.6667, 0.1299], ["C", 0.8333, 0.0, 0.1299], ["C", 0.6667, 0.1667, 0.1299], ["C", 0.8333, 0.5, 0.1299], ["C", 0.0, 0.8333, 0.1299], ["C", 0.0, 0.3333, 0.1299], ["Si", 0.1667, 0.6667, 0.1732], ["Si", 0.3333, 0.0, 0.1732], ["Si", 0.1667, 0.1667, 0.1732], ["Si", 0.3333, 0.5, 0.1732], ["Si", 0.5, 0.8333, 0.1732], ["Si", 0.5, 0.3333, 0.1732], ["Si", 0.6667, 0.6667, 0.1732], ["Si", 0.8333, 0.0, 0.1732], ["Si", 0.6667, 0.1667, 0.1732], ["Si", 0.8333, 0.5, 0.1732], ["Si", 0.0, 0.8333, 0.1732], ["Si", 0.0, 0.3333, 0.1732], ["C", 1.0, 0.5, 0.1875], ["C", 0.1667, 0.8333, 0.1875], ["C", 0.0, 0.0, 0.1875], ["C", 0.1667, 0.3333, 0.1875], ["C", 0.3333, 0.6667, 0.1875], ["C", 0.3333, 0.1667, 0.1875], ["C", 0.5, 0.5, 0.1875], ["C", 0.6667, 0.8333, 0.1875], ["C", 0.5, 1.0, 0.1875], ["C", 0.6667, 0.3333, 0.1875], ["C", 0.8333, 0.6667, 0.1875], ["C", 0.8333, 0.1667, 0.1875], ["Si", 1.0, 0.5, 0.2309], ["Si", 0.1667, 0.8333, 0.2309], ["Si", 0.0, 0.0, 0.2309], ["Si", 0.1667, 0.3333, 0.2309], ["Si", 0.3333, 0.6667, 0.2309], ["Si", 0.3333, 0.1667, 0.2309], ["Si", 0.5, 0.5, 0.2309], ["Si", 0.6667, 0.8333, 0.2309], ["Si", 0.5, 1.0, 0.2309], ["Si", 0.6667, 0.3333, 0.2309], ["Si", 0.8333, 0.6667, 0.2309], ["Si", 0.8333, 0.1667, 0.2309], ["C", 0.1667, 0.6667, 0.2454], ["C", 0.3333, 0.0, 0.2454], ["C", 0.1667, 0.1667, 0.2454], ["C", 0.3333, 0.5, 0.2454], ["C", 0.5, 0.8333, 0.2454], ["C", 0.5, 0.3333, 0.2454], ["C", 0.6667, 0.6667, 0.2454], ["C", 0.8333, 0.0, 0.2454], ["C", 0.6667, 0.1667, 0.2454], ["C", 0.8333, 0.5, 0.2454], ["C", 0.0, 0.8333, 0.2454], ["C", 0.0, 0.3333, 0.2454], ["H", 0.1667, 0.6667, 0.2699], ["H", 0.3333, 0.0, 0.2699], ["H", 0.1667, 0.1667, 0.2699], ["H", 0.3333, 0.5, 0.2699], ["H", 0.5, 0.8333, 0.2699], ["H", 0.5, 0.3333, 0.2699], ["H", 0.6667, 0.6667, 0.2699], ["H", 0.8333, 0.0, 0.2699], ["H", 0.6667, 0.1667, 0.2699], ["H", 0.8333, 0.5, 0.2699], ["H", 0.0, 0.8333, 0.2699], ["H", 0.0, 0.3333, 0.2699], ["O", 0.9967, 0.6768, 0.9079], ["O", 0.6214, 0.0997, 0.8278], ["Ti", 0.4812, 0.8246, 0.691], ["O", 0.1574, 0.9634, 0.9122], ["Ti", 0.9776, 0.6267, 0.8238], ["O", 0.4379, 0.0745, 0.7492], ["O", 0.3296, 0.1721, 0.9622], ["O", 0.1894, 0.331, 0.8295], ["O", 0.1441, 0.525, 0.7174], ["O", 0.0011, 0.9961, 0.9609], ["Ti", 0.2729, 0.5199, 0.7406], ["Ti", 0.7399, 0.0296, 0.8148], ["O", 0.0176, 0.5225, 0.7979], ["O", 0.3099, 0.3166, 0.8991], ["Ti", 0.3122, 0.5054, 0.8902], ["O", 0.966, 0.1381, 0.7185], ["O", 0.5229, 0.3423, 0.8449], ["Ti", 0.5526, 0.7923, 0.7547], ["O", 0.4969, 0.4917, 0.6667], ["Ti", 0.5091, 0.0812, 0.7866], ["O", 0.1564, 0.3244, 0.9598], ["O", 0.1487, 0.7535, 0.8464], ["Sc", 0.4022, 0.207, 0.8766], ["O", 0.3443, 0.9985, 0.8616], ["O", 0.1877, 0.0583, 0.7251], ["O", 0.3043, 0.1475, 0.6663], ["Sc", 0.3583, 0.0437, 0.7013], ["O", 0.8384, 0.3703, 0.7377], ["O", 0.416, 0.8562, 0.8968], ["Sc", 0.6687, 0.1861, 0.9349], ["O", 0.631, 0.2855, 0.7876], ["Sc", 0.1557, 0.1895, 0.6921], ["Ti", 0.837, 0.5042, 0.8953], ["O", 0.9208, 0.782, 0.757], ["Sc", 0.558, 0.0198, 0.8718], ["O", 0.1141, 0.375, 0.8822], ["O", 0.1363, 0.8211, 0.9631], ["O", 0.3998, 0.5886, 0.8532], ["Ti", 0.0113, 0.8282, 0.9348], ["O", 0.174, 0.8338, 0.666], ["Ti", 0.6613, 0.6397, 0.9348], ["O", 0.0116, 0.515, 0.6653], ["Ti", 0.0782, 0.2014, 0.8649], ["O", 0.1739, 0.4079, 0.7758], ["O", 0.3432, 0.6789, 0.9642], ["Ti", 0.1527, 0.6814, 0.6931], ["O", 0.8609, 0.509, 0.8544], ["O", 0.5896, 0.9547, 0.7811], ["O", 0.1329, 0.1435, 0.7787], ["Sc", 0.8551, 0.3536, 0.6924], ["O", 0.5265, 0.5188, 0.9625], ["O", 0.5595, 0.1818, 0.8968], ["O", 0.8408, 0.8657, 0.7129], ["Ti", 0.8362, 0.0007, 0.93], ["Sc", 0.4832, 0.8119, 0.9352], ["Sc", 0.2164, 0.8038, 0.8905], ["O", 0.4405, 0.3983, 0.7875], ["O", 0.6851, 0.5336, 0.9044], ["Sc", 0.1894, 0.1727, 0.9344], ["O", 0.5163, 0.9983, 0.9612], ["O", 0.8294, 0.1691, 0.6674], ["O", 0.6963, 0.3412, 0.6674], ["Ti", 0.8406, 0.384, 0.7775], ["O", 0.1691, 0.3394, 0.665], ["O", 0.009, 0.5003, 0.9634], ["Ti", 0.8167, 0.0061, 0.6942], ["O", 0.3311, 0.832, 0.7121], ["Ti", 0.6012, 0.4351, 0.8105], ["O", 0.826, 0.8278, 0.9156], ["Ti", 0.8488, 0.6972, 0.7098], ["O", 0.6677, 0.3274, 0.9628], ["O", 0.8342, 0.6776, 0.6675], ["O", 0.9302, 0.1344, 0.8381], ["O", 0.6544, 0.6302, 0.825], ["Sc", 0.3497, 0.509, 0.8077], ["O", 0.0053, 0.6697, 0.7139], ["O", 0.8367, 0.155, 0.9604], ["O", 0.6555, 0.853, 0.6652], ["Sc", 0.9905, 0.994, 0.7483], ["O", 0.8296, 0.6785, 0.9621], ["Sc", 0.052, 0.4108, 0.9303], ["O", 0.6695, 0.8306, 0.9611], ["O", 0.8017, 0.5502, 0.7948], ["O", 0.5217, 0.6571, 0.9083], ["O", 0.6911, 0.0098, 0.9108], ["O", 0.4573, 0.663, 0.7189], ["Ti", 0.1941, 0.9552, 0.8326], ["O", 0.6622, 0.898, 0.8475], ["O", 0.3763, 0.6617, 0.7739], ["O", 0.8495, 0.952, 0.7896], ["Ti", 0.8189, 0.7597, 0.7911], ["O", 0.9977, 0.124, 0.9069], ["O", 0.4885, 0.9938, 0.6674], ["Ti", 0.0566, 0.2425, 0.7982], ["O", 0.3065, 0.3701, 0.7263], ["O", 0.9862, 0.0237, 0.6658], ["Sc", 0.6167, 0.7079, 0.8635], ["O", 0.9912, 0.8176, 0.8177], ["O", 0.2311, 0.5956, 0.9102], ["Sc", 0.3338, 0.2057, 0.757], ["O", 0.8681, 0.2255, 0.7897], ["O", 0.6792, 0.5513, 0.7224], ["O", 0.6397, 0.9423, 0.7183], ["O", 0.1734, 0.0946, 0.8537], ["O", 0.6442, 0.7104, 0.7685], ["O", 0.325, 0.0421, 0.8016], ["Ti", 0.498, 0.4465, 0.7066], ["O", 0.8543, 0.3574, 0.9114], ["O", 0.3326, 0.6824, 0.6648], ["O", 0.4671, 0.2701, 0.7148]]}, "structure_after_r2scan": {"lattice_angstrom": [[9.228, 5.328, 0.0], [-9.228, 5.328, 0.0], [0.0, 0.0, 43.619]], "sites_fractional": [["Si", 0.0024, 0.5008, 0.6272], ["Si", 0.1675, 0.8341, 0.6292], ["Si", 0.9979, 0.0033, 0.6279], ["Si", 0.1665, 0.3355, 0.6279], ["Si", 0.3337, 0.6678, 0.6277], ["Si", 0.33, 0.1663, 0.6279], ["Si", 0.4988, 0.4986, 0.6281], ["Si", 0.664, 0.8347, 0.6273], ["Si", 0.4979, 0.9995, 0.6288], ["Si", 0.6655, 0.3351, 0.6288], ["Si", 0.8345, 0.6694, 0.6287], ["Si", 0.8329, 0.1687, 0.6286], ["C", 0.167, 0.6681, 0.6137], ["C", 0.3327, 0.0007, 0.6143], ["C", 0.1655, 0.1677, 0.6134], ["C", 0.3341, 0.5018, 0.6139], ["C", 0.4986, 0.8346, 0.6134], ["C", 0.499, 0.3323, 0.614], ["C", 0.6664, 0.6677, 0.6146], ["C", 0.8312, 0.0014, 0.6137], ["C", 0.6654, 0.1677, 0.615], ["C", 0.8335, 0.5012, 0.6145], ["C", 0.0011, 0.8362, 0.6148], ["C", 0.9987, 0.3331, 0.6135], ["Si", 0.1667, 0.667, 0.5705], ["Si", 0.3331, 0.9999, 0.5708], ["Si", 0.1664, 0.1667, 0.5705], ["Si", 0.3335, 0.5003, 0.5706], ["Si", 0.4995, 0.8335, 0.5704], ["Si", 0.4998, 0.3328, 0.5706], ["Si", 0.6666, 0.6668, 0.5708], ["Si", 0.833, 0.0005, 0.5705], ["Si", 0.6663, 0.1667, 0.571], ["Si", 0.8332, 0.5001, 0.5708], ["Si", 0.0005, 0.834, 0.571], ["Si", 0.9995, 0.3328, 0.5705], ["C", 0.1667, 0.5, 0.5562], ["C", 0.3333, 0.8333, 0.5562], ["C", 0.1667, 1.0, 0.5562], ["C", 0.3333, 0.3333, 0.5562], ["C", 0.5, 0.6667, 0.5562], ["C", 0.5, 0.1667, 0.5562], ["C", 0.6667, 0.5, 0.5562], ["C", 0.8333, 0.8333, 0.5562], ["C", 0.6667, 1.0, 0.5562], ["C", 0.8333, 0.3333, 0.5562], ["C", 0.0, 0.6667, 0.5562], ["C", 0.0, 0.1667, 0.5562], ["Si", 0.1667, 0.5, 0.5128], ["Si", 0.3333, 0.8333, 0.5128], ["Si", 0.1667, 1.0, 0.5128], ["Si", 0.3333, 0.3333, 0.5128], ["Si", 0.5, 0.6667, 0.5128], ["Si", 0.5, 0.1667, 0.5128], ["Si", 0.6667, 0.5, 0.5128], ["Si", 0.8333, 0.8333, 0.5128], ["Si", 0.6667, 1.0, 0.5128], ["Si", 0.8333, 0.3333, 0.5128], ["Si", 0.0, 0.6667, 0.5128], ["Si", 0.0, 0.1667, 0.5128], ["C", 0.1667, 0.6667, 0.4984], ["C", 0.3333, 0.0, 0.4984], ["C", 0.1667, 0.1667, 0.4984], ["C", 0.3333, 0.5, 0.4984], ["C", 0.5, 0.8333, 0.4984], ["C", 0.5, 0.3333, 0.4984], ["C", 0.6667, 0.6667, 0.4984], ["C", 0.8333, 0.0, 0.4984], ["C", 0.6667, 0.1667, 0.4984], ["C", 0.8333, 0.5, 0.4984], ["C", 0.0, 0.8333, 0.4984], ["C", 0.0, 0.3333, 0.4984], ["Si", 0.1667, 0.6667, 0.4551], ["Si", 0.3333, 0.0, 0.4551], ["Si", 0.1667, 0.1667, 0.4551], ["Si", 0.3333, 0.5, 0.4551], ["Si", 0.5, 0.8333, 0.4551], ["Si", 0.5, 0.3333, 0.4551], ["Si", 0.6667, 0.6667, 0.4551], ["Si", 0.8333, 0.0, 0.4551], ["Si", 0.6667, 0.1667, 0.4551], ["Si", 0.8333, 0.5, 0.4551], ["Si", 0.0, 0.8333, 0.4551], ["Si", 0.0, 0.3333, 0.4551], ["C", 1.0, 0.5, 0.4408], ["C", 0.1667, 0.8333, 0.4408], ["C", 0.0, 0.0, 0.4408], ["C", 0.1667, 0.3333, 0.4408], ["C", 0.3333, 0.6667, 0.4408], ["C", 0.3333, 0.1667, 0.4408], ["C", 0.5, 0.5, 0.4408], ["C", 0.6667, 0.8333, 0.4408], ["C", 0.5, 1.0, 0.4408], ["C", 0.6667, 0.3333, 0.4408], ["C", 0.8333, 0.6667, 0.4408], ["C", 0.8333, 0.1667, 0.4408], ["Si", 1.0, 0.5, 0.3974], ["Si", 0.1667, 0.8333, 0.3974], ["Si", 0.0, 0.0, 0.3974], ["Si", 0.1667, 0.3333, 0.3974], ["Si", 0.3333, 0.6667, 0.3974], ["Si", 0.3333, 0.1667, 0.3974], ["Si", 0.5, 0.5, 0.3974], ["Si", 0.6667, 0.8333, 0.3974], ["Si", 0.5, 1.0, 0.3974], ["Si", 0.6667, 0.3333, 0.3974], ["Si", 0.8333, 0.6667, 0.3974], ["Si", 0.8333, 0.1667, 0.3974], ["C", 0.1667, 0.6667, 0.3829], ["C", 0.3333, 0.0, 0.3829], ["C", 0.1667, 0.1667, 0.3829], ["C", 0.3333, 0.5, 0.3829], ["C", 0.5, 0.8333, 0.3829], ["C", 0.5, 0.3333, 0.3829], ["C", 0.6667, 0.6667, 0.3829], ["C", 0.8333, 0.0, 0.3829], ["C", 0.6667, 0.1667, 0.3829], ["C", 0.8333, 0.5, 0.3829], ["C", 0.0, 0.8333, 0.3829], ["C", 0.0, 0.3333, 0.3829], ["H", 0.1667, 0.6667, 0.3584], ["H", 0.3333, 0.0, 0.3584], ["H", 0.1667, 0.1667, 0.3584], ["H", 0.3333, 0.5, 0.3584], ["H", 0.5, 0.8333, 0.3584], ["H", 0.5, 0.3333, 0.3584], ["H", 0.6667, 0.6667, 0.3584], ["H", 0.8333, 0.0, 0.3584], ["H", 0.6667, 0.1667, 0.3584], ["H", 0.8333, 0.5, 0.3584], ["H", 0.0, 0.8333, 0.3584], ["H", 0.0, 0.3333, 0.3584], ["Si", 0.0004, 0.4992, 0.0001], ["Si", 0.1639, 0.8305, 1.0], ["Si", 1.0, 0.9984, 0.0005], ["Si", 0.1653, 0.3321, 0.9994], ["Si", 0.333, 0.666, 0.0003], ["Si", 0.3352, 0.1672, 0.9997], ["Si", 0.5025, 0.4994, 0.0007], ["Si", 0.6668, 0.8306, 0.0006], ["Si", 0.5014, 0.9977, 0.9997], ["Si", 0.6665, 0.3329, 0.9999], ["Si", 0.8333, 0.6658, 0.0003], ["Si", 0.8347, 0.1659, 0.9993], ["C", 0.1665, 0.6662, 0.0145], ["C", 0.3337, 0.9982, 0.0133], ["C", 0.1662, 0.1657, 0.014], ["C", 0.3331, 0.4978, 0.0136], ["C", 0.5015, 0.8323, 0.0147], ["C", 0.5005, 0.3327, 0.0147], ["C", 0.6678, 0.6665, 0.015], ["C", 0.8334, 0.999, 0.0137], ["C", 0.668, 0.1656, 0.0139], ["C", 0.8337, 0.5001, 0.0141], ["C", 0.9991, 0.8327, 0.0147], ["C", 0.9997, 0.3316, 0.0142], ["Si", 0.1666, 0.6667, 0.0576], ["Si", 0.3335, 0.9995, 0.0572], ["Si", 0.1664, 0.1666, 0.0575], ["Si", 0.333, 0.4992, 0.0574], ["Si", 0.5004, 0.8333, 0.0577], ["Si", 0.5, 0.3332, 0.0577], ["Si", 0.6669, 0.6666, 0.058], ["Si", 0.8332, 0.9999, 0.0576], ["Si", 0.6671, 0.1664, 0.0574], ["Si", 0.8333, 0.5001, 0.0575], ["Si", 0.9997, 0.8331, 0.0578], ["Si", 0.9997, 0.3327, 0.0575], ["C", 0.1667, 0.5, 0.072], ["C", 0.3333, 0.8333, 0.072], ["C", 0.1667, 1.0, 0.072], ["C", 0.3333, 0.3333, 0.072], ["C", 0.5, 0.6667, 0.072], ["C", 0.5, 0.1667, 0.072], ["C", 0.6667, 0.5, 0.072], ["C", 0.8333, 0.8333, 0.072], ["C", 0.6667, 1.0, 0.072], ["C", 0.8333, 0.3333, 0.072], ["C", 0.0, 0.6667, 0.072], ["C", 0.0, 0.1667, 0.072], ["Si", 0.1667, 0.5, 0.1154], ["Si", 0.3333, 0.8333, 0.1154], ["Si", 0.1667, 1.0, 0.1154], ["Si", 0.3333, 0.3333, 0.1154], ["Si", 0.5, 0.6667, 0.1154], ["Si", 0.5, 0.1667, 0.1154], ["Si", 0.6667, 0.5, 0.1154], ["Si", 0.8333, 0.8333, 0.1154], ["Si", 0.6667, 1.0, 0.1154], ["Si", 0.8333, 0.3333, 0.1154], ["Si", 0.0, 0.6667, 0.1154], ["Si", 0.0, 0.1667, 0.1154], ["C", 0.1667, 0.6667, 0.1299], ["C", 0.3333, 0.0, 0.1299], ["C", 0.1667, 0.1667, 0.1299], ["C", 0.3333, 0.5, 0.1299], ["C", 0.5, 0.8333, 0.1299], ["C", 0.5, 0.3333, 0.1299], ["C", 0.6667, 0.6667, 0.1299], ["C", 0.8333, 0.0, 0.1299], ["C", 0.6667, 0.1667, 0.1299], ["C", 0.8333, 0.5, 0.1299], ["C", 0.0, 0.8333, 0.1299], ["C", 0.0, 0.3333, 0.1299], ["Si", 0.1667, 0.6667, 0.1732], ["Si", 0.3333, 0.0, 0.1732], ["Si", 0.1667, 0.1667, 0.1732], ["Si", 0.3333, 0.5, 0.1732], ["Si", 0.5, 0.8333, 0.1732], ["Si", 0.5, 0.3333, 0.1732], ["Si", 0.6667, 0.6667, 0.1732], ["Si", 0.8333, 0.0, 0.1732], ["Si", 0.6667, 0.1667, 0.1732], ["Si", 0.8333, 0.5, 0.1732], ["Si", 0.0, 0.8333, 0.1732], ["Si", 0.0, 0.3333, 0.1732], ["C", 1.0, 0.5, 0.1875], ["C", 0.1667, 0.8333, 0.1875], ["C", 0.0, 0.0, 0.1875], ["C", 0.1667, 0.3333, 0.1875], ["C", 0.3333, 0.6667, 0.1875], ["C", 0.3333, 0.1667, 0.1875], ["C", 0.5, 0.5, 0.1875], ["C", 0.6667, 0.8333, 0.1875], ["C", 0.5, 1.0, 0.1875], ["C", 0.6667, 0.3333, 0.1875], ["C", 0.8333, 0.6667, 0.1875], ["C", 0.8333, 0.1667, 0.1875], ["Si", 1.0, 0.5, 0.2309], ["Si", 0.1667, 0.8333, 0.2309], ["Si", 0.0, 0.0, 0.2309], ["Si", 0.1667, 0.3333, 0.2309], ["Si", 0.3333, 0.6667, 0.2309], ["Si", 0.3333, 0.1667, 0.2309], ["Si", 0.5, 0.5, 0.2309], ["Si", 0.6667, 0.8333, 0.2309], ["Si", 0.5, 1.0, 0.2309], ["Si", 0.6667, 0.3333, 0.2309], ["Si", 0.8333, 0.6667, 0.2309], ["Si", 0.8333, 0.1667, 0.2309], ["C", 0.1667, 0.6667, 0.2454], ["C", 0.3333, 0.0, 0.2454], ["C", 0.1667, 0.1667, 0.2454], ["C", 0.3333, 0.5, 0.2454], ["C", 0.5, 0.8333, 0.2454], ["C", 0.5, 0.3333, 0.2454], ["C", 0.6667, 0.6667, 0.2454], ["C", 0.8333, 0.0, 0.2454], ["C", 0.6667, 0.1667, 0.2454], ["C", 0.8333, 0.5, 0.2454], ["C", 0.0, 0.8333, 0.2454], ["C", 0.0, 0.3333, 0.2454], ["H", 0.1667, 0.6667, 0.2699], ["H", 0.3333, 0.0, 0.2699], ["H", 0.1667, 0.1667, 0.2699], ["H", 0.3333, 0.5, 0.2699], ["H", 0.5, 0.8333, 0.2699], ["H", 0.5, 0.3333, 0.2699], ["H", 0.6667, 0.6667, 0.2699], ["H", 0.8333, 0.0, 0.2699], ["H", 0.6667, 0.1667, 0.2699], ["H", 0.8333, 0.5, 0.2699], ["H", 0.0, 0.8333, 0.2699], ["H", 0.0, 0.3333, 0.2699], ["O", 0.9951, 0.6789, 0.9071], ["O", 0.6211, 0.0367, 0.8324], ["Ti", 0.501, 0.8372, 0.6931], ["O", 0.1544, 0.9844, 0.9142], ["Ti", 0.9679, 0.5791, 0.8242], ["O", 0.4155, 0.0432, 0.7563], ["O", 0.3312, 0.1739, 0.9629], ["O", 0.1992, 0.3011, 0.8281], ["O", 0.1854, 0.528, 0.7187], ["O", 0.9967, 0.9954, 0.9616], ["Ti", 0.317, 0.5086, 0.7391], ["Ti", 0.7422, 0.9773, 0.8163], ["O", 0.0066, 0.4634, 0.8004], ["O", 0.2942, 0.2987, 0.898], ["Ti", 0.2897, 0.475, 0.8894], ["O", 0.9749, 0.1252, 0.7184], ["O", 0.4991, 0.2515, 0.8453], ["Ti", 0.5912, 0.7573, 0.7608], ["O", 0.5016, 0.4851, 0.6653], ["Ti", 0.5009, 0.0303, 0.7895], ["O", 0.1525, 0.3215, 0.9612], ["O", 0.1331, 0.6998, 0.8479], ["Sc", 0.3607, 0.154, 0.8805], ["O", 0.312, 0.9461, 0.8685], ["O", 0.1827, 0.0415, 0.722], ["O", 0.3207, 0.1617, 0.6659], ["Sc", 0.3366, 0.0105, 0.6973], ["O", 0.8445, 0.3434, 0.7366], ["O", 0.4134, 0.8157, 0.8965], ["Sc", 0.6578, 0.1792, 0.9366], ["O", 0.6445, 0.2332, 0.7913], ["Sc", 0.1626, 0.1903, 0.6915], ["Ti", 0.8348, 0.5038, 0.8958], ["O", 0.9369, 0.7578, 0.7523], ["Sc", 0.5375, 0.0005, 0.8755], ["O", 0.1043, 0.3562, 0.8753], ["O", 0.1386, 0.8234, 0.9626], ["O", 0.3923, 0.5614, 0.8549], ["Ti", 0.0157, 0.8351, 0.9347], ["O", 0.1779, 0.8312, 0.6669], ["Ti", 0.6606, 0.6393, 0.9365], ["O", 0.0109, 0.4992, 0.6651], ["Ti", 0.0761, 0.1786, 0.8627], ["O", 0.2055, 0.3822, 0.7717], ["O", 0.3403, 0.6739, 0.9635], ["Ti", 0.1674, 0.663, 0.6934], ["O", 0.8387, 0.4808, 0.8548], ["O", 0.5864, 0.9153, 0.782], ["O", 0.1232, 0.107, 0.7784], ["Sc", 0.8445, 0.3495, 0.6917], ["O", 0.5273, 0.515, 0.9632], ["O", 0.5275, 0.149, 0.9011], ["O", 0.8262, 0.8445, 0.7132], ["Ti", 0.835, 0.998, 0.93], ["Sc", 0.4901, 0.809, 0.937], ["Sc", 0.2064, 0.74, 0.8915], ["O", 0.4388, 0.3313, 0.7889], ["O", 0.6861, 0.542, 0.9013], ["Sc", 0.1844, 0.1711, 0.9371], ["O", 0.5148, 0.9934, 0.962], ["O", 0.8324, 0.1733, 0.6671], ["O", 0.6695, 0.3411, 0.6673], ["Ti", 0.8406, 0.3334, 0.7769], ["O", 0.167, 0.3349, 0.6647], ["O", 0.0029, 0.4922, 0.9632], ["Ti", 0.8255, 0.0019, 0.6934], ["O", 0.3324, 0.8233, 0.7122], ["Ti", 0.5911, 0.3673, 0.8144], ["O", 0.8296, 0.8297, 0.9162], ["Ti", 0.8548, 0.6815, 0.7075], ["O", 0.6634, 0.3269, 0.9631], ["O", 0.8408, 0.6751, 0.6661], ["O", 0.932, 0.1021, 0.8351], ["O", 0.5928, 0.5334, 0.8291], ["Sc", 0.3831, 0.475, 0.8098], ["O", 0.0015, 0.6372, 0.7106], ["O", 0.838, 0.1598, 0.9604], ["O", 0.6577, 0.8485, 0.665], ["Sc", 0.9858, 0.9712, 0.7465], ["O", 0.8311, 0.677, 0.9621], ["Sc", 0.0248, 0.3777, 0.933], ["O", 0.6715, 0.8261, 0.9617], ["O", 0.7966, 0.5092, 0.795], ["O", 0.5214, 0.6475, 0.9106], ["O", 0.6834, 0.0025, 0.9113], ["O", 0.4912, 0.6881, 0.7231], ["Ti", 0.1779, 0.903, 0.8359], ["O", 0.695, 0.8318, 0.8422], ["O", 0.411, 0.6277, 0.7772], ["O", 0.808, 0.8823, 0.7816], ["Ti", 0.8258, 0.7032, 0.7851], ["O", 0.9916, 0.1291, 0.9076], ["O", 0.4888, 0.9883, 0.6669], ["Ti", 0.0734, 0.2315, 0.795], ["O", 0.348, 0.3615, 0.7213], ["O", 0.9904, 0.0198, 0.6654], ["Sc", 0.6097, 0.6516, 0.8669], ["O", 0.983, 0.7682, 0.816], ["O", 0.1982, 0.5561, 0.9107], ["Sc", 0.3394, 0.1878, 0.753], ["O", 0.8785, 0.1827, 0.7845], ["O", 0.693, 0.5122, 0.7164], ["O", 0.659, 0.9735, 0.714], ["O", 0.16, 0.0579, 0.8532], ["O", 0.6413, 0.6219, 0.7682], ["O", 0.3191, 0.9614, 0.8094], ["Ti", 0.5333, 0.3837, 0.6957], ["O", 0.8384, 0.3497, 0.9115], ["O", 0.3366, 0.6793, 0.6656], ["O", 0.4769, 0.2142, 0.7151]]}, "definitions": "The barrier for holes is the channel's valence edge less the insulator's, and that for electrons is the insulator's conduction edge less the channel's. By our own rule, the glass's valence edge passes over one filled level for every 20 anions, which in oxides usually puts it 0.2 to 0.7 eV under the highest, and with nitrogen can put it further. Its conduction edge passes over up to as many empty levels that are spread over fewer than ten atoms.", "run_times": ["r²SCAN and HSE06 on the channel's crystal (8 atoms): 8 s on 16 vCPUs (Intel Xeon).", "melt, quench and vibrations of the glass with PET-MAD, 6 runs (112 atoms): 1,436 to 2,249 s each on 4 vCPUs (AMD EPYC, Intel Xeon).", "r²SCAN relaxation of the glass in the DFT code, 6 runs (112 atoms): 162 to 376 s each on 16 vCPUs (AMD EPYC, Intel Xeon).", "levels of the glass in the DFT code, once with HSE06 and twice with dielectric-dependent PBE0, 6 runs (112 atoms): 349 to 673 s each on 16 vCPUs (AMD EPYC, Intel Xeon).", "melt and quench of the insulator on the channel with PET-MAD, 10 runs (278 atoms): 983 to 1,704 s each on 16 vCPUs (AMD EPYC, Intel Xeon).", "r²SCAN relaxation of the stack in the DFT code, 10 runs (374 atoms): 190 to 573 s each on 16 vCPUs (AMD EPYC, Intel Xeon)."]}